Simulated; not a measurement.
{"material": "amorphous SiO₂/largely crystalline HfO₂ with an oxide layer of 75% Ti and 25% Ta", "family": "dipole layers between amorphous silica and largely crystalline hafnia", "design": {"dopant": "Ti", "codopant": "Ta", "share": 25}, "added_cations_1e14_per_cm2": {"Ta": 1.81, "Ti": 5.44}, "method": "Learned potentials made this structure. NEP89 quenched the two films, and PET-MAD relaxed them, and then, with every mass set to 25 u, melted the middle of the stack at 5000 K, held it at 3200 K for 4.5 ps, cooled it to 1400 K in 9 ps and then to 100 K, and relaxed it. r²SCAN at 500 eV (PAW, Γ point, dipole correction) then relaxed it for up to 12 steps, towards 0.12 eV/Å. Atoms tagged 0 stayed where the potentials put them, and those tagged 2 moved as one body. The undoped stacks' and crystalline oxides' values were calculated beforehand in the DFT code, with the same PAW files. A threshold shift is the vacuum step of a blank, which is the same stack with a layer of HfO₂, less this stack's.", "check_against_measurements": "This method missed its check: for six elements, differences between mean shifts were 0.32 V off, where 0.25 was allowed and predicting no change gives 0.44. That supports a large change's direction, and not its size. The other quantities are unchecked. Measured with Ti alone, in other stacks: about +0.25 V for 1 nm of its oxide (Maeng et al., Applied Physics Letters 96, 082905, 2010).", "limits": "There is no silicon channel, gate metal or fixed charge, and the layer was put at the interface by hand. The potentials have no explicit long-range electrostatics. PET-MAD's energies favour large dipoles more than r²SCAN's do, so it probably exaggerates differences between layers. The slab's free faces can set its gap. The melt's height is fixed by an assumed volume for each oxide, which the added thickness mostly repeats.", "note": "This is one small glass. Its step scatters from glass to glass by 0.6 to 1.2 V, depending on the layer, so only the mean of many is a prediction. A state's shares are as the DFT code divides it among the atoms, and another division would give other shares.", "zero_of_the_shifts": "The blank only adds HfO₂ to HfO₂, which should shift nothing, yet its vacuum step lies 0.26 ± 0.05 V from that of the stack with no layer, for an unknown cause. So the zero of these shifts is unsure by about that much, and those from the blank were mostly more negative than the measured ones.", "threshold_shift_of_all_cells_V": {"mean": -0.002, "standard_error": 0.066, "cells": 128, "mean_from_the_stack_with_no_layer": 0.263}, "r2SCAN": {"vacuum_step_hafnia_less_silica_eV": -1.697, "slab_gap_eV": 3.12, "highest_filled_state_shares": {"O": 0.95, "Si": 0.0, "Hf": 0.04, "Ta": 0.0, "Ti": 0.0}, "lowest_empty_state_shares": {"O": 0.2, "Si": 0.0, "Hf": 0.03, "Ta": 0.01, "Ti": 0.76}, "threshold_shift_V": 0.052, "largest_force_left_eV_per_angstrom": 0.057, "dopants": {"Ta": {"effective_coordination_number": 5.36, "oxygen_bond_angstrom": 1.971, "share_of_its_oxygens_on_Si": 0.17, "share_of_its_oxygens_on_Hf": 0.83}, "Ti": {"effective_coordination_number": 4.37, "oxygen_bond_angstrom": 1.861, "share_of_its_oxygens_on_Si": 0.27, "share_of_its_oxygens_on_Hf": 0.55}}, "Si_O_Si_bridges": 44, "oxygens_on_one_Si": 8, "O_O_bonds": 0}, "structure_from_the_learned_potentials": {"cell_angstrom": [10.5, 10.5, 29.0], "elements": "O O O O O O Si Si Si O O O Si O Si Si Si Si O O O O O Si O O O Si O O Si O O O Si O O O Si O O Si O O O O O Si Si O Si O O O O O Si O O Si O Si O Si Si Si O O Si O O O O Hf Hf O Hf Hf O O Hf O O O Hf O O O O O O O Hf O Hf O O O O O Hf Hf O O O Hf Hf Hf O Hf O Hf O O O Hf O Hf O O O O O Hf O O O O O Hf O O Hf O Hf O O O Hf O O Hf Hf O O O Ta O O O O O O Ti Ti O O O O O O Ti O O O Ti Ti Ti Ta", "tags": "1100110000001101000110000111010110110110110000010000101110000101010101111222211212222121212221212122212221121111211212122121111222121111111122121111111111111111111111111", "positions_angstrom": [[7.909, 7.966, 11.965], [3.183, 5.427, 10.663], [2.245, 6.961, 5.902], [9.739, 0.756, 5.115], [0.655, 1.323, 10.965], [7.412, 9.809, 9.895], [4.377, 3.445, 6.683], [8.325, 4.834, 6.463], [2.793, 5.748, 6.83], [3.972, 4.904, 6.051], [1.731, 2.239, 8.753], [9.006, 8.667, 5.443], [5.33, 0.146, 12.066], [4.337, 9.462, 12.516], [6.05, 4.673, 8.691], [7.951, 9.515, 11.441], [5.438, 9.182, 6.519], [8.047, 7.608, 6.24], [8.058, 1.578, 6.886], [9.636, 3.029, 9.557], [3.607, 7.929, 10.45], [2.16, 9.079, 7.652], [0.265, 2.458, 6.692], [9.608, 6.411, 8.474], [4.755, 3.789, 8.243], [7.17, 4.064, 9.73], [3.24, 3.163, 12.055], [0.468, 10.239, 11.116], [3.973, 8.956, 5.844], [8.928, 6.052, 13.608], [6.451, 1.424, 6.763], [7.874, 8.177, 14.685], [0.937, 7.299, 15.279], [10.213, 9.863, 7.322], [8.713, 4.21, 10.259], [1.127, 3.901, 10.769], [1.187, 9.284, 5.244], [5.448, 6.01, 9.438], [4.275, 2.838, 13.242], [9.506, 5.06, 7.576], [9.29, 5.749, 9.94], [2.352, 4.45, 11.642], [5.422, 9.258, 8.162], [1.712, 4.614, 7.302], [3.032, 2.526, 6.569], [6.487, 8.022, 6.113], [5.645, 2.652, 6.051], [3.892, 6.495, 9.679], [9.346, 2.083, 6.025], [3.34, 6.514, 8.142], [2.411, 8.58, 6.116], [6.914, 4.845, 7.31], [6.888, 10.314, 12.371], [8.411, 7.38, 7.849], [0.424, 9.48, 9.719], [9.481, 9.998, 11.736], [0.658, 2.588, 9.978], [0.404, 7.352, 8.245], [8.251, 6.157, 5.526], [1.647, 2.975, 7.324], [6.047, 0.08, 5.96], [3.105, 8.652, 11.854], [5.942, 1.275, 8.296], [7.77, 7.186, 13.387], [10.173, 9.781, 5.701], [6.002, 10.389, 9.201], [8.738, 3.546, 5.542], [5.072, 0.271, 10.463], [0.667, 8.96, 8.266], [5.223, 4.099, 13.499], [1.802, 9.639, 11.797], [5.044, 1.494, 12.863], [3.654, 6.581, 18.141], [2.092, 4.392, 22.353], [9.089, 4.386, 22.359], [0.34, 0.25, 22.061], [0.345, 6.975, 23.454], [7.535, 8.077, 19.79], [5.8, 6.929, 19.461], [7.343, 5.501, 22.074], [8.879, 0.49, 18.025], [7.343, 0.252, 22.068], [5.594, 5.832, 23.885], [0.324, 2.972, 21.87], [3.841, 1.722, 23.454], [9.124, 6.804, 20.15], [2.09, 0.582, 23.871], [7.264, 4.303, 18.159], [5.589, 3.02, 23.838], [2.104, 9.312, 20.27], [2.1, 8.275, 23.817], [3.859, 8.224, 21.866], [0.336, 1.724, 23.453], [8.759, 3.921, 11.869], [3.85, 6.978, 23.453], [3.759, 4.042, 18.293], [9.096, 8.273, 23.831], [6.147, 6.605, 16.386], [2.096, 5.836, 23.877], [2.083, 3.022, 23.82], [5.595, 9.637, 22.349], [0.417, 8.008, 19.797], [9.092, 0.577, 23.879], [3.844, 0.252, 22.059], [5.6, 8.274, 23.829], [7.214, 2.882, 19.728], [5.519, 0.069, 18.315], [5.595, 4.386, 22.362], [2.116, 6.792, 20.096], [3.888, 2.737, 19.845], [2.098, 4.065, 20.261], [5.403, 5.531, 18.056], [5.586, 0.577, 23.877], [0.362, 6.44, 18.271], [2.013, 4.512, 16.434], [7.339, 1.724, 23.461], [8.872, 1.666, 19.748], [9.091, 9.636, 22.352], [5.934, 9.527, 16.45], [9.098, 5.83, 23.883], [3.849, 2.973, 21.873], [9.23, 9.357, 20.131], [3.847, 5.499, 22.069], [2.109, 0.245, 17.862], [8.969, 4.136, 20.21], [5.536, 9.387, 20.15], [8.066, 7.139, 17.926], [9.082, 3.02, 23.837], [7.337, 2.97, 21.876], [2.093, 9.641, 22.346], [7.358, 9.579, 18.374], [0.341, 5.498, 22.068], [3.779, 8.076, 19.712], [2.28, 1.573, 19.618], [0.37, 2.448, 19.816], [0.348, 3.848, 18.389], [9.157, 9.373, 16.613], [5.556, 1.571, 19.788], [2.042, 5.365, 18.64], [5.561, 4.161, 20.184], [0.339, 8.223, 21.868], [7.347, 6.977, 23.46], [9.161, 5.422, 18.616], [7.349, 8.222, 21.871], [9.237, 4.561, 16.64], [10.477, 3.589, 14.534], [7.296, 8.29, 16.478], [3.779, 9.53, 18.25], [1.744, 5.117, 12.985], [0.276, 0.786, 18.55], [3.507, 2.577, 14.669], [1.518, 10.113, 15.961], [3.776, 6.081, 14.894], [7.91, 3.234, 16.544], [0.356, 3.428, 16.317], [9.355, 2.044, 16.623], [4.047, 1.516, 17.514], [7.132, 1.711, 17.742], [1.039, 8.865, 18.023], [5.163, 4.138, 16.272], [6.339, 6.472, 13.545], [2.146, 6.436, 14.191], [7.656, 3.578, 14.774], [1.704, 2.09, 16.742], [2.659, 7.578, 12.951], [8.999, 4.251, 13.647], [0.465, 8.759, 16.28], [5.415, 5.436, 14.744], [3.427, 3.077, 16.464]]}, "structure_after_r2SCAN": {"cell_angstrom": [10.5, 10.5, 29.0], "elements": "O O O O O O Si Si Si O O O Si O Si Si Si Si O O O O O Si O O O Si O O Si O O O Si O O O Si O O Si O O O O O Si Si O Si O O O O O Si O O Si O Si O Si Si Si O O Si O O O O Hf Hf O Hf Hf O O Hf O O O Hf O O O O O O O Hf O Hf O O O O O Hf Hf O O O Hf Hf Hf O Hf O Hf O O O Hf O Hf O O O O O Hf O O O O O Hf O O Hf O Hf O O O Hf O O Hf Hf O O O Ta O O O O O O Ti Ti O O O O O O Ti O O O Ti Ti Ti Ta", "tags": "1100110000001101000110000111010110110110110000010000101110000101010101111222211212222121212221212122212221121111211212122121111222121111111122121111111111111111111111111", "positions_angstrom": [[8.044, 7.948, 11.747], [3.235, 5.478, 10.643], [2.245, 6.961, 5.902], [9.739, 0.756, 5.115], [0.624, 1.393, 10.954], [7.477, 9.884, 9.835], [4.377, 3.445, 6.683], [8.325, 4.834, 6.463], [2.793, 5.748, 6.83], [3.972, 4.904, 6.051], [1.731, 2.239, 8.753], [9.006, 8.667, 5.443], [5.381, 0.109, 12.05], [4.348, 9.464, 12.538], [6.05, 4.673, 8.691], [8.021, 9.535, 11.361], [5.438, 9.182, 6.519], [8.047, 7.608, 6.24], [8.058, 1.578, 6.886], [9.652, 3.051, 9.47], [3.676, 7.992, 10.388], [2.16, 9.079, 7.652], [0.265, 2.458, 6.692], [9.608, 6.411, 8.474], [4.755, 3.789, 8.243], [7.161, 4.042, 9.714], [3.312, 3.095, 11.815], [0.498, 10.305, 11.084], [3.973, 8.956, 5.844], [9.029, 6.032, 13.41], [6.451, 1.424, 6.763], [7.995, 8.188, 14.436], [0.931, 7.325, 15.088], [10.213, 9.863, 7.322], [8.713, 4.196, 10.189], [1.142, 3.97, 10.697], [1.187, 9.284, 5.244], [5.484, 6.035, 9.411], [4.346, 2.857, 13.028], [9.506, 5.06, 7.576], [9.277, 5.745, 9.932], [2.424, 4.428, 11.546], [5.422, 9.258, 8.162], [1.712, 4.614, 7.302], [3.032, 2.526, 6.569], [6.487, 8.022, 6.113], [5.645, 2.652, 6.051], [3.938, 6.538, 9.654], [9.346, 2.083, 6.025], [3.34, 6.514, 8.142], [2.411, 8.58, 6.116], [6.914, 4.845, 7.31], [6.925, 10.22, 12.342], [8.411, 7.38, 7.849], [0.412, 9.497, 9.713], [9.525, 10.05, 11.737], [0.658, 2.634, 9.948], [0.404, 7.352, 8.245], [8.251, 6.157, 5.526], [1.647, 2.975, 7.324], [6.047, 0.08, 5.96], [3.128, 8.714, 11.771], [5.942, 1.275, 8.296], [7.885, 7.168, 13.163], [10.173, 9.781, 5.701], [6.026, 10.388, 9.181], [8.738, 3.546, 5.542], [5.097, 0.204, 10.454], [0.667, 8.96, 8.266], [5.179, 4.2, 13.272], [1.893, 9.78, 11.7], [5.195, 1.531, 12.755], [3.714, 6.632, 17.871], [2.143, 4.462, 22.045], [9.14, 4.456, 22.051], [0.392, 0.32, 21.753], [0.397, 7.045, 23.146], [7.578, 8.107, 19.495], [5.856, 6.986, 19.172], [7.394, 5.571, 21.766], [8.944, 0.488, 17.842], [7.394, 0.322, 21.76], [5.646, 5.902, 23.577], [0.376, 3.042, 21.562], [3.893, 1.792, 23.146], [9.175, 6.865, 19.862], [2.142, 0.652, 23.563], [7.322, 4.336, 17.857], [5.64, 3.09, 23.53], [2.154, 9.389, 19.944], [2.152, 8.345, 23.509], [3.91, 8.294, 21.558], [0.388, 1.794, 23.145], [8.773, 3.838, 11.778], [3.901, 7.047, 23.145], [3.792, 4.1, 18.02], [9.147, 8.342, 23.523], [6.215, 6.658, 16.124], [2.147, 5.905, 23.569], [2.135, 3.092, 23.512], [5.647, 9.707, 22.041], [0.463, 8.059, 19.487], [9.143, 0.647, 23.571], [3.896, 0.322, 21.751], [5.651, 8.344, 23.521], [7.275, 2.928, 19.442], [5.574, 0.124, 18.024], [5.646, 4.456, 22.054], [2.162, 6.86, 19.806], [3.951, 2.777, 19.548], [2.142, 4.125, 19.965], [5.446, 5.557, 17.801], [5.638, 0.647, 23.569], [0.412, 6.492, 17.997], [2.062, 4.567, 16.119], [7.391, 1.793, 23.153], [8.938, 1.737, 19.503], [9.142, 9.706, 22.044], [5.998, 9.597, 16.147], [9.15, 5.9, 23.575], [3.901, 3.043, 21.565], [9.282, 9.442, 19.769], [3.898, 5.569, 21.761], [2.154, 0.275, 17.611], [9.013, 4.212, 19.907], [5.581, 9.447, 19.856], [8.134, 7.19, 17.638], [9.134, 3.09, 23.529], [7.389, 3.04, 21.568], [2.145, 9.711, 22.038], [7.385, 9.596, 18.087], [0.393, 5.568, 21.76], [3.834, 8.136, 19.41], [2.341, 1.638, 19.337], [0.437, 2.512, 19.524], [0.399, 3.911, 18.099], [9.201, 9.456, 16.351], [5.62, 1.627, 19.528], [2.092, 5.428, 18.359], [5.616, 4.236, 19.858], [0.391, 8.293, 21.56], [7.399, 7.047, 23.152], [9.212, 5.479, 18.306], [7.4, 8.291, 21.563], [9.294, 4.601, 16.318], [10.532, 3.49, 14.282], [7.35, 8.349, 16.2], [3.841, 9.574, 17.947], [1.914, 5.015, 12.964], [0.342, 0.82, 18.314], [3.554, 2.572, 14.435], [1.575, 10.194, 15.684], [3.851, 6.341, 14.708], [7.99, 3.224, 16.3], [0.42, 3.445, 16.055], [9.436, 2.07, 16.432], [4.129, 1.593, 17.272], [7.195, 1.726, 17.505], [1.088, 8.911, 17.714], [5.146, 4.257, 15.992], [6.437, 6.491, 13.298], [2.179, 6.461, 14.045], [7.65, 3.519, 14.552], [1.766, 2.147, 16.527], [2.516, 7.589, 12.729], [9.034, 4.223, 13.513], [0.494, 8.857, 15.978], [5.427, 5.553, 14.507], [3.472, 3.125, 16.204]]}, "run_times": ["melt and quench of 2 cells with the learned potential PET-MAD, 64 runs (169 atoms): 2,321 to 8,262 s each on 4 vCPUs (AMD EPYC, Intel Xeon).", "r²SCAN relaxation, 128 runs (169 atoms): 108 to 1,834 s each on 16 vCPUs (AMD EPYC, Intel Xeon).", "HSE06 single point, 4 runs (169 atoms): 456 to 996 s each on 16 vCPUs (AMD EPYC, Intel Xeon)."]}